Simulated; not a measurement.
{"formula": "Y8NiTe4Se3", "space_group": "R-3m", "property": "band gap", "method": {"name": "HSE06, without phonons or spin–orbit coupling, but for the values that name the coupling", "program": "dft", "known_error": "In our tests HSE06 closed several narrow gaps, of up to 0.3 eV, and an optical one of 0.75 eV. A zero can also be false where the real crystal has a lower symmetry."}, "notes": ["The calculation keeps the crystal's symmetry, so it could miss a gap that needs orbitals or charges to order, or atoms to pair."], "values": {"band_gap_eV": 0.0, "band_gap_with_spin_orbit_eV": 0.0}, "structure": {"cell": {"a": 8.35, "c": 20.987}, "sites": [["Y", "6c", 0, 0, 0.2583], ["Y", "18h", 0.1542, 0.8458, 0.071], ["Ni", "3a", 0, 0, 0], ["Te", "3b", 0, 0, 0.5], ["Te", "9d", 0.5, 0, 0.5], ["Se", "9e", 0.5, 0, 0]], "relaxed_in": "r²SCAN+rVV10", "starting_structure": "a calculated one from the Alexandria database"}, "ground_state": {"method": "r²SCAN+rVV10", "program": "dft", "energy_above_hull_meV_per_atom": 15, "band_gap_eV": 0.0, "band_gap_with_spin_orbit_eV": 0.0, "magnetic_order": "none"}, "notes_on_the_results": {"notes": ["When HSE06 is made self-consistent with spin–orbit coupling, there is still no gap."]}, "run_times": {"this_property": ["HSE06 single point with band energies (16 atoms, 50 k-points, bands at 4 k-points): 44 s on 16 vCPUs (AMD EPYC).", "HSE06 single point (16 atoms, 50 k-points): 58 s on 16 vCPUs (Intel Xeon).", "r²SCAN+SOC single point with band energies (16 atoms, 4×4×4 k-mesh, with a search for the band edges over many further k-points): 18 s on 16 vCPUs (AMD EPYC).", "HSE06+SOC single point with band energies (16 atoms, 50 k-points, bands at 2 k-points): 18 min on 16 vCPUs (Intel Xeon).", "r²SCAN single point (16 atoms, 3×3×3 k-mesh): 17 s on 4 vCPUs (Intel Xeon).", "r²SCAN single point (16 atoms, 6×6×6 k-mesh): 13 s on 16 vCPUs (Intel Xeon).", "r²SCAN single point with band energies (16 atoms, 5×5×5 k-mesh, bands at 65 k-points): 14 s on 16 vCPUs (AMD EPYC).", "Together these used 5.4 vCPU-hours."]}}